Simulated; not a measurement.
{"series": "recombinative desorption, as the cover of the other sites changes (reaction: Cl* + H* → HCl(g); crystal: Si₀.₇₅Ge₀.₂₅; face: (001)-2×1; strain: that of growth on Si; at neighbouring atoms of two dimers in one row (Si–Cl and Ge–H))", "what_changes": "the cover of the other sites", "about": "These values are gathered from the members' own records, and the series may have further members that aren't given here. A pair of members is compared in the methods that have both. The methods disagree on it if two put it in opposite orders, each by more than any stated margin, and it's otherwise too close to tell if one is within that margin. Signs are counted likewise. A percentage is null where the mean size is within the margin. Agreement between methods doesn't show that they're right.", "quantities": [{"quantity": "the largest rise on the whole way from the reactants to the products, any desorption included, in eV", "methods_and_checks": ["Plane-wave PAW DFT on slabs in the DFT code, with no zero-point terms. A learned potential proposed the structures, r²SCAN+rVV10 converged them, and any other method is a single point on those. This sort of step missed our check against measurements. Against 6 measured barriers to the desorption of H₂ from Si, Ge and diamond, and of HCl and HBr from Ge, with zero-point terms added and the lowest of our mechanisms for each, r²SCAN+rVV10 was off by 0.33 eV on average (15% of their mean size), and too high in 4. On the same structures the error was 0.34 eV (15%) in HSE06-D3(BJ), 0.43 eV (19%) in rev-vdW-DF2, 0.49 eV (21%) in RPBE. Of 8 differences over 0.3 eV between those cases, r²SCAN+rVV10 had the right sign in 8, and was off by 0.63 eV (39%) on average. Most of the references rest on desorption peaks with an assumed prefactor, and are uncertain by about 15%. The largest misses, on diamond, are each for one mechanism. RPBE has no dispersion term, so can put a state that dispersion binds, as it does a large adsorbed molecule, far too high. The methods' agreement is therefore also counted without it."], "members": [{"member": "H", "note": "Its own record lists a doubt.", "r²SCAN+rVV10": 2.91, "HSE06-D3(BJ)": 2.92, "rev-vdW-DF2": 2.77, "RPBE": 2.54}, {"member": "none", "note": "No saddle was found.", "r²SCAN+rVV10": 2.19, "HSE06-D3(BJ)": 2.1, "rev-vdW-DF2": 1.88, "RPBE": 1.51}], "agreement": {"margin": 0.03, "all methods but RPBE": {"on_each_member's_sign": {"agree": 2, "disagree": 0}, "on_each_pair's_order": {"agree": 1, "disagree": 0}}, "all methods": {"on_each_member's_sign": {"agree": 2, "disagree": 0}, "on_each_pair's_order": {"agree": 1, "disagree": 0}}, "HSE06-D3(BJ) against r²SCAN+rVV10": {"on_each_member's_sign": {"agree": 2, "disagree": 0}, "on_each_pair's_order": {"agree": 1, "disagree": 0}, "mean_difference": -0.04, "mean_absolute_difference_as_percent_of_the_mean_size": 2.0, "mean_absolute_difference_in_changes_between_members_as_percent_of_their_mean_size": 13.9}, "rev-vdW-DF2 against r²SCAN+rVV10": {"on_each_member's_sign": {"agree": 2, "disagree": 0}, "on_each_pair's_order": {"agree": 1, "disagree": 0}, "mean_difference": -0.225, "mean_absolute_difference_as_percent_of_the_mean_size": 8.8, "mean_absolute_difference_in_changes_between_members_as_percent_of_their_mean_size": 23.6}, "RPBE against r²SCAN+rVV10": {"on_each_member's_sign": {"agree": 2, "disagree": 0}, "on_each_pair's_order": {"agree": 1, "disagree": 0}, "mean_difference": -0.525, "mean_absolute_difference_as_percent_of_the_mean_size": 20.6, "mean_absolute_difference_in_changes_between_members_as_percent_of_their_mean_size": 43.1}}}, {"quantity": "the reaction energy, in eV", "methods_and_checks": ["Plane-wave PAW DFT on slabs in the DFT code, with no zero-point terms. A learned potential proposed the structures, r²SCAN+rVV10 converged them, and any other method is a single point on those. This sort of step missed our check against measurements. Against 6 measured barriers to the desorption of H₂ from Si, Ge and diamond, and of HCl and HBr from Ge, with zero-point terms added and the lowest of our mechanisms for each, r²SCAN+rVV10 was off by 0.33 eV on average (15% of their mean size), and too high in 4. On the same structures the error was 0.34 eV (15%) in HSE06-D3(BJ), 0.43 eV (19%) in rev-vdW-DF2, 0.49 eV (21%) in RPBE. Of 8 differences over 0.3 eV between those cases, r²SCAN+rVV10 had the right sign in 8, and was off by 0.63 eV (39%) on average. Most of the references rest on desorption peaks with an assumed prefactor, and are uncertain by about 15%. The largest misses, on diamond, are each for one mechanism. RPBE has no dispersion term, so can put a state that dispersion binds, as it does a large adsorbed molecule, far too high. The methods' agreement is therefore also counted without it."], "members": [{"member": "H", "note": "Its own record lists a doubt.", "r²SCAN+rVV10": 2.91, "HSE06-D3(BJ)": 2.92, "rev-vdW-DF2": 2.77, "RPBE": 2.43}, {"member": "none", "r²SCAN+rVV10": 2.19, "HSE06-D3(BJ)": 2.1, "rev-vdW-DF2": 1.88, "RPBE": 1.51}], "agreement": {"margin": 0.03, "all methods but RPBE": {"on_each_member's_sign": {"agree": 2, "disagree": 0}, "on_each_pair's_order": {"agree": 1, "disagree": 0}}, "all methods": {"on_each_member's_sign": {"agree": 2, "disagree": 0}, "on_each_pair's_order": {"agree": 1, "disagree": 0}}, "HSE06-D3(BJ) against r²SCAN+rVV10": {"on_each_member's_sign": {"agree": 2, "disagree": 0}, "on_each_pair's_order": {"agree": 1, "disagree": 0}, "mean_difference": -0.04, "mean_absolute_difference_as_percent_of_the_mean_size": 2.0, "mean_absolute_difference_in_changes_between_members_as_percent_of_their_mean_size": 13.9}, "rev-vdW-DF2 against r²SCAN+rVV10": {"on_each_member's_sign": {"agree": 2, "disagree": 0}, "on_each_pair's_order": {"agree": 1, "disagree": 0}, "mean_difference": -0.225, "mean_absolute_difference_as_percent_of_the_mean_size": 8.8, "mean_absolute_difference_in_changes_between_members_as_percent_of_their_mean_size": 23.6}, "RPBE against r²SCAN+rVV10": {"on_each_member's_sign": {"agree": 2, "disagree": 0}, "on_each_pair's_order": {"agree": 1, "disagree": 0}, "mean_difference": -0.58, "mean_absolute_difference_as_percent_of_the_mean_size": 22.7, "mean_absolute_difference_in_changes_between_members_as_percent_of_their_mean_size": 27.8}}}]}